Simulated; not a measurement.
{"series": "Dopants on 3.7% of the In sites of InP (7.3×10²⁰ cm⁻³)", "what_changes": "the dopant", "about": "These values are gathered from the members' own records, and the series may have further members that aren't given here. A pair of members is compared in the methods that have both. The methods disagree on it if two put it in opposite orders, each by more than any stated margin, and it's otherwise too close to tell if one is within that margin. Signs are counted likewise. A percentage is null where the mean size is within the margin. Agreement between methods doesn't show that they're right.", "quantities": [{"quantity": "free electrons for each dopant, with holes negative", "methods_and_checks": ["Plane-wave PAW calculations in VASP 6.6.1 (our patched build) of ordered supercells with the undoped lattice, on r²SCAN's structures (with rVV10 in a layered host), with no spin–orbit coupling. Our own script unfolds their bands onto the host's."], "members": [{"member": "Be", "HSE06": -1.0, "r²SCAN": -1.0, "TASK": -1.0, "LAK": -1.0}, {"member": "C", "note": "It lowers its site's symmetry to the point group 3m. Another site or form lies close, and the other methods might prefer it. In r²SCAN, TASK and LAK it has a moment. In r²SCAN, TASK and LAK a band edge isn't well defined.", "r²SCAN": 0.0, "TASK": 0.0, "LAK": 0.0}, {"member": "Mg", "HSE06": -1.0, "r²SCAN": -1.0, "TASK": -1.0, "LAK": -1.0}, {"member": "Si", "note": "In r²SCAN its effect on the Fermi level is uncertain.", "HSE06": 1.0, "r²SCAN": 1.0, "TASK": 1.0, "LAK": 1.0}, {"member": "Ge", "note": "In r²SCAN, TASK and LAK its carriers are neither clearly free nor clearly bound. In r²SCAN, TASK and LAK a band edge isn't well defined.", "HSE06": 1.0}, {"member": "Cd", "HSE06": -1.0, "r²SCAN": -1.0, "TASK": -1.0, "LAK": -1.0}, {"member": "Sn", "note": "In TASK and LAK its carriers are neither clearly free nor clearly bound. In HSE06 and r²SCAN its effect on the Fermi level is uncertain. In TASK and LAK a band edge isn't well defined.", "HSE06": 1.0, "r²SCAN": 1.0}], "agreement": {"margin": 0.15, "all methods": {"on_each_member's_sign": {"agree": 5, "disagree": 0, "too_close_to_tell": 1}, "on_each_pair's_order": {"agree": 10, "disagree": 0, "too_close_to_tell": 4}}, "r²SCAN against HSE06": {"on_each_member's_sign": {"agree": 5, "disagree": 0}, "on_each_pair's_order": {"agree": 6, "disagree": 0, "too_close_to_tell": 4}, "mean_difference": 0.0, "mean_absolute_difference_as_percent_of_the_mean_size": 0.0, "mean_absolute_difference_in_changes_between_members_as_percent_of_their_mean_size": 0.0}, "TASK against HSE06": {"on_each_member's_sign": {"agree": 4, "disagree": 0}, "on_each_pair's_order": {"agree": 3, "disagree": 0, "too_close_to_tell": 3}, "mean_difference": 0.0, "mean_absolute_difference_as_percent_of_the_mean_size": 0.0, "mean_absolute_difference_in_changes_between_members_as_percent_of_their_mean_size": 0.0}, "LAK against HSE06": {"on_each_member's_sign": {"agree": 4, "disagree": 0}, "on_each_pair's_order": {"agree": 3, "disagree": 0, "too_close_to_tell": 3}, "mean_difference": 0.0, "mean_absolute_difference_as_percent_of_the_mean_size": 0.0, "mean_absolute_difference_in_changes_between_members_as_percent_of_their_mean_size": 0.0}}}, {"quantity": "the change in the gap between the host's band edges, at the undoped lattice, in eV", "methods_and_checks": ["Plane-wave PAW calculations in VASP 6.6.1 (our patched build) of ordered supercells with the undoped lattice, on r²SCAN's structures (with rVV10 in a layered host), with no spin–orbit coupling. Our own script unfolds their bands onto the host's. None of these functionals has the carriers' dynamical screening, which narrows a real doped crystal's gap, and only the hybrid has part of their exchange. The gap's narrowing by carriers missed our check: for Si in β-Ga₂O₃ and Zn in GaAs, HSE06 gave only about 12% of that inferred from measurements, and the meta-GGAs about 5%. For 11 isovalent dopants in tetrahedral hosts and In₂O₃, HSE06's change of gap, with the lattice free, always had the measured sign, and a median error of 0.02 eV, or 18% (15 to 34% in the meta-GGAs). It missed our check on the differences between one host's dopants. The array's shape matters. For 147 dopants in two shapes of cell, scaled to one concentration, r²SCAN's change of gap differed by a median of 0.012 eV (28% of it), and for one in ten by over 0.04 eV, or more than its own size. The edges are the host's own, at Γ and at Γ, and each is the mean of any states that the dopant splits, at one k-point of the cell. Its own states, a split-off one or another valley may lie further into the gap."], "members": [{"member": "Be", "HSE06": -0.01, "r²SCAN": 0.02, "TASK": 0.008, "LAK": 0.002}, {"member": "C", "note": "It lowers its site's symmetry to the point group 3m. Another site or form lies close, and the other methods might prefer it. In r²SCAN, TASK and LAK it has a moment. In r²SCAN, TASK and LAK a band edge isn't well defined."}, {"member": "Mg", "HSE06": 0.021, "r²SCAN": 0.047, "TASK": 0.044, "LAK": 0.039}, {"member": "Si", "note": "In r²SCAN its effect on the Fermi level is uncertain.", "HSE06": -0.201, "r²SCAN": -0.143, "TASK": -0.196, "LAK": -0.191}, {"member": "Ge", "note": "In r²SCAN, TASK and LAK its carriers are neither clearly free nor clearly bound. In r²SCAN, TASK and LAK a band edge isn't well defined.", "HSE06": -0.413}, {"member": "Cd", "HSE06": -0.059, "r²SCAN": -0.035, "TASK": -0.044, "LAK": -0.044}, {"member": "Sn", "note": "In TASK and LAK its carriers are neither clearly free nor clearly bound. In HSE06 and r²SCAN its effect on the Fermi level is uncertain. In TASK and LAK a band edge isn't well defined.", "HSE06": -0.186, "r²SCAN": -0.121}], "agreement": {"margin": 0.01, "all methods": {"on_each_member's_sign": {"agree": 4, "disagree": 0, "too_close_to_tell": 1}, "on_each_pair's_order": {"agree": 10, "disagree": 0}}, "r²SCAN against HSE06": {"on_each_member's_sign": {"agree": 4, "disagree": 0, "too_close_to_tell": 1}, "on_each_pair's_order": {"agree": 10, "disagree": 0}, "mean_difference": 0.0406, "mean_absolute_difference_as_percent_of_the_mean_size": 42.6, "mean_absolute_difference_in_changes_between_members_as_percent_of_their_mean_size": 18.4}, "TASK against HSE06": {"on_each_member's_sign": {"agree": 3, "disagree": 0, "too_close_to_tell": 1}, "on_each_pair's_order": {"agree": 6, "disagree": 0}, "mean_difference": 0.0152, "mean_absolute_difference_as_percent_of_the_mean_size": 21.0, "mean_absolute_difference_in_changes_between_members_as_percent_of_their_mean_size": 8.0}, "LAK against HSE06": {"on_each_member's_sign": {"agree": 3, "disagree": 0, "too_close_to_tell": 1}, "on_each_pair's_order": {"agree": 6, "disagree": 0}, "mean_difference": 0.0138, "mean_absolute_difference_as_percent_of_the_mean_size": 18.9, "mean_absolute_difference_in_changes_between_members_as_percent_of_their_mean_size": 3.8}}}, {"quantity": "the change in the gap once the lattice is free, in eV", "methods_and_checks": ["Plane-wave PAW calculations in VASP 6.6.1 (our patched build) of ordered supercells with the undoped lattice, on r²SCAN's structures (with rVV10 in a layered host), with no spin–orbit coupling. Our own script unfolds their bands onto the host's. None of these functionals has the carriers' dynamical screening, which narrows a real doped crystal's gap, and only the hybrid has part of their exchange. The gap's narrowing by carriers missed our check: for Si in β-Ga₂O₃ and Zn in GaAs, HSE06 gave only about 12% of that inferred from measurements, and the meta-GGAs about 5%. For 11 isovalent dopants in tetrahedral hosts and In₂O₃, HSE06's change of gap, with the lattice free, always had the measured sign, and a median error of 0.02 eV, or 18% (15 to 34% in the meta-GGAs). It missed our check on the differences between one host's dopants. The array's shape matters. For 147 dopants in two shapes of cell, scaled to one concentration, r²SCAN's change of gap differed by a median of 0.012 eV (28% of it), and for one in ten by over 0.04 eV, or more than its own size. The edges are the host's own, at Γ and at Γ, and each is the mean of any states that the dopant splits, at one k-point of the cell. Its own states, a split-off one or another valley may lie further into the gap. To that is added the undoped host's change of gap, in r²SCAN, under the strain that would free the doped cell."], "members": [{"member": "Be", "HSE06": 0.091, "r²SCAN": 0.121, "TASK": 0.109, "LAK": 0.103}, {"member": "C", "note": "It lowers its site's symmetry to the point group 3m. Another site or form lies close, and the other methods might prefer it. In r²SCAN, TASK and LAK it has a moment. In r²SCAN, TASK and LAK a band edge isn't well defined."}, {"member": "Mg", "HSE06": 0.037, "r²SCAN": 0.062, "TASK": 0.059, "LAK": 0.055}, {"member": "Si", "note": "In r²SCAN its effect on the Fermi level is uncertain.", "HSE06": -0.162, "r²SCAN": -0.105, "TASK": -0.157, "LAK": -0.152}, {"member": "Ge", "note": "In r²SCAN, TASK and LAK its carriers are neither clearly free nor clearly bound. In r²SCAN, TASK and LAK a band edge isn't well defined.", "HSE06": -0.395}, {"member": "Cd", "HSE06": -0.053, "r²SCAN": -0.029, "TASK": -0.038, "LAK": -0.038}, {"member": "Sn", "note": "In TASK and LAK its carriers are neither clearly free nor clearly bound. In HSE06 and r²SCAN its effect on the Fermi level is uncertain. In TASK and LAK a band edge isn't well defined.", "HSE06": -0.22, "r²SCAN": -0.156}], "agreement": {"margin": 0.01, "all methods": {"on_each_member's_sign": {"agree": 5, "disagree": 0}, "on_each_pair's_order": {"agree": 10, "disagree": 0}}, "r²SCAN against HSE06": {"on_each_member's_sign": {"agree": 5, "disagree": 0}, "on_each_pair's_order": {"agree": 10, "disagree": 0}, "mean_difference": 0.04, "mean_absolute_difference_as_percent_of_the_mean_size": 35.5, "mean_absolute_difference_in_changes_between_members_as_percent_of_their_mean_size": 13.6}, "TASK against HSE06": {"on_each_member's_sign": {"agree": 4, "disagree": 0}, "on_each_pair's_order": {"agree": 6, "disagree": 0}, "mean_difference": 0.015, "mean_absolute_difference_as_percent_of_the_mean_size": 17.5, "mean_absolute_difference_in_changes_between_members_as_percent_of_their_mean_size": 6.4}, "LAK against HSE06": {"on_each_member's_sign": {"agree": 4, "disagree": 0}, "on_each_pair's_order": {"agree": 6, "disagree": 0}, "mean_difference": 0.0138, "mean_absolute_difference_as_percent_of_the_mean_size": 16.0, "mean_absolute_difference_in_changes_between_members_as_percent_of_their_mean_size": 3.2}}}, {"quantity": "the Fermi level's depth into the valence band, in eV", "methods_and_checks": ["Plane-wave PAW calculations in VASP 6.6.1 (our patched build) of ordered supercells with the undoped lattice, on r²SCAN's structures (with rVV10 in a layered host), with no spin–orbit coupling. Our own script unfolds their bands onto the host's. The rise of the absorption edge, or of the Fermi level over the valence edge, missed our check: for 10 donors in oxides and GaN, HSE06's was always above the measured one, by a median of 0.24 eV, or 82%, and the meta-GGAs' by 0.23 to 0.29 eV. It had the right order in 39 of the 41 pairs of one lab's samples that differ by over 0.05 eV. Between two shapes of cell, for 120 donors and acceptors in r²SCAN, the dopant's effect on the Fermi level differed by a median of 0.006 eV (2% of its depth), and for one in ten by over 0.04 eV (9%). Its effect on the mass differed by under 4% of the mass for nine in ten."], "members": [{"member": "Be", "HSE06": 0.201, "r²SCAN": 0.186, "TASK": 0.195, "LAK": 0.177}, {"member": "Mg", "HSE06": 0.201, "r²SCAN": 0.185, "TASK": 0.193, "LAK": 0.175}, {"member": "Cd", "HSE06": 0.208, "r²SCAN": 0.192, "TASK": 0.2, "LAK": 0.18}], "agreement": {"margin": 0.03, "all methods": {"on_each_member's_sign": {"agree": 3, "disagree": 0}, "on_each_pair's_order": {"agree": 0, "disagree": 0, "too_close_to_tell": 3}}, "r²SCAN against HSE06": {"on_each_member's_sign": {"agree": 3, "disagree": 0}, "on_each_pair's_order": {"agree": 0, "disagree": 0, "too_close_to_tell": 3}, "mean_difference": -0.0157, "mean_absolute_difference_as_percent_of_the_mean_size": 7.7, "mean_absolute_difference_in_changes_between_members_as_percent_of_their_mean_size": null}, "TASK against HSE06": {"on_each_member's_sign": {"agree": 3, "disagree": 0}, "on_each_pair's_order": {"agree": 0, "disagree": 0, "too_close_to_tell": 3}, "mean_difference": -0.00733, "mean_absolute_difference_as_percent_of_the_mean_size": 3.6, "mean_absolute_difference_in_changes_between_members_as_percent_of_their_mean_size": null}, "LAK against HSE06": {"on_each_member's_sign": {"agree": 3, "disagree": 0}, "on_each_pair's_order": {"agree": 0, "disagree": 0, "too_close_to_tell": 3}, "mean_difference": -0.026, "mean_absolute_difference_as_percent_of_the_mean_size": 12.8, "mean_absolute_difference_in_changes_between_members_as_percent_of_their_mean_size": null}}}, {"quantity": "the holes' optical mass, in free electron masses", "methods_and_checks": ["Plane-wave PAW calculations in VASP 6.6.1 (our patched build) of ordered supercells with the undoped lattice, on r²SCAN's structures (with rVV10 in a layered host), with no spin–orbit coupling. Our own script unfolds their bands onto the host's. The masses missed our check against measured plasma energies: for 10 pairs of host and dopant, HSE06's median error was 32%, and the meta-GGAs' 19 to 34%. In HSE06, Mo in In₂O₃ got no mass, and counts as a miss. P in Ge was within 1%, Sn in In₂O₃ about 10% too light, C in GaAs 45% too heavy, and Nb in SrTiO₃ 65% too light. Two labs' masses for Al in ZnO themselves differ by a factor of 1.8. Between two shapes of cell, for 120 donors and acceptors in r²SCAN, the dopant's effect on the Fermi level differed by a median of 0.006 eV (2% of its depth), and for one in ten by over 0.04 eV (9%). Its effect on the mass differed by under 4% of the mass for nine in ten."], "members": [{"member": "Be", "HSE06": 0.499, "r²SCAN": 0.522, "TASK": 0.506, "LAK": 0.56}, {"member": "Mg", "HSE06": 0.506, "r²SCAN": 0.531, "TASK": 0.517, "LAK": 0.571}, {"member": "Cd", "HSE06": 0.494, "r²SCAN": 0.518, "TASK": 0.504, "LAK": 0.56}], "agreement": {"margin": 0.04, "all methods": {"on_each_member's_sign": {"agree": 3, "disagree": 0}, "on_each_pair's_order": {"agree": 0, "disagree": 0, "too_close_to_tell": 3}}, "r²SCAN against HSE06": {"on_each_member's_sign": {"agree": 3, "disagree": 0}, "on_each_pair's_order": {"agree": 0, "disagree": 0, "too_close_to_tell": 3}, "mean_difference": 0.024, "mean_absolute_difference_as_percent_of_the_mean_size": 4.8, "mean_absolute_difference_in_changes_between_members_as_percent_of_their_mean_size": null}, "TASK against HSE06": {"on_each_member's_sign": {"agree": 3, "disagree": 0}, "on_each_pair's_order": {"agree": 0, "disagree": 0, "too_close_to_tell": 3}, "mean_difference": 0.00933, "mean_absolute_difference_as_percent_of_the_mean_size": 1.9, "mean_absolute_difference_in_changes_between_members_as_percent_of_their_mean_size": null}, "LAK against HSE06": {"on_each_member's_sign": {"agree": 3, "disagree": 0}, "on_each_pair's_order": {"agree": 0, "disagree": 0, "too_close_to_tell": 3}, "mean_difference": 0.064, "mean_absolute_difference_as_percent_of_the_mean_size": 12.8, "mean_absolute_difference_in_changes_between_members_as_percent_of_their_mean_size": null}}}, {"quantity": "the holes' optical mass over that of the undoped host's rigid bands with as many, less one, in %", "methods_and_checks": ["Plane-wave PAW calculations in VASP 6.6.1 (our patched build) of ordered supercells with the undoped lattice, on r²SCAN's structures (with rVV10 in a layered host), with no spin–orbit coupling. Our own script unfolds their bands onto the host's. Between two shapes of cell, for 120 donors and acceptors in r²SCAN, the dopant's effect on the Fermi level differed by a median of 0.006 eV (2% of its depth), and for one in ten by over 0.04 eV (9%). Its effect on the mass differed by under 4% of the mass for nine in ten."], "members": [{"member": "Be", "HSE06": 1.0, "r²SCAN": 3.0, "TASK": 3.0, "LAK": 3.0}, {"member": "Mg", "HSE06": 3.0, "r²SCAN": 5.0, "TASK": 5.0, "LAK": 5.0}, {"member": "Cd", "HSE06": 0.0, "r²SCAN": 2.0, "TASK": 2.0, "LAK": 3.0}], "agreement": {"margin": 8.0, "all methods": {"on_each_member's_sign": {"agree": 0, "disagree": 0, "too_close_to_tell": 3}, "on_each_pair's_order": {"agree": 0, "disagree": 0, "too_close_to_tell": 3}}, "r²SCAN against HSE06": {"on_each_member's_sign": {"agree": 0, "disagree": 0, "too_close_to_tell": 3}, "on_each_pair's_order": {"agree": 0, "disagree": 0, "too_close_to_tell": 3}, "mean_difference": 2.0, "mean_absolute_difference_as_percent_of_the_mean_size": null, "mean_absolute_difference_in_changes_between_members_as_percent_of_their_mean_size": null}, "TASK against HSE06": {"on_each_member's_sign": {"agree": 0, "disagree": 0, "too_close_to_tell": 3}, "on_each_pair's_order": {"agree": 0, "disagree": 0, "too_close_to_tell": 3}, "mean_difference": 2.0, "mean_absolute_difference_as_percent_of_the_mean_size": null, "mean_absolute_difference_in_changes_between_members_as_percent_of_their_mean_size": null}, "LAK against HSE06": {"on_each_member's_sign": {"agree": 0, "disagree": 0, "too_close_to_tell": 3}, "on_each_pair's_order": {"agree": 0, "disagree": 0, "too_close_to_tell": 3}, "mean_difference": 2.33, "mean_absolute_difference_as_percent_of_the_mean_size": null, "mean_absolute_difference_in_changes_between_members_as_percent_of_their_mean_size": null}}}, {"quantity": "the rise of the vertical absorption edge with holes, at the undoped lattice, in eV", "methods_and_checks": ["Plane-wave PAW calculations in VASP 6.6.1 (our patched build) of ordered supercells with the undoped lattice, on r²SCAN's structures (with rVV10 in a layered host), with no spin–orbit coupling. Our own script unfolds their bands onto the host's. None of these functionals has the carriers' dynamical screening, which narrows a real doped crystal's gap, and only the hybrid has part of their exchange. The rise of the absorption edge, or of the Fermi level over the valence edge, missed our check: for 10 donors in oxides and GaN, HSE06's was always above the measured one, by a median of 0.24 eV, or 82%, and the meta-GGAs' by 0.23 to 0.29 eV. It had the right order in 39 of the 41 pairs of one lab's samples that differ by over 0.05 eV."], "members": [{"member": "Be", "HSE06": 0.352, "r²SCAN": 0.363, "TASK": 0.35, "LAK": 0.32}, {"member": "Mg", "HSE06": 0.384, "r²SCAN": 0.39, "TASK": 0.383, "LAK": 0.356}, {"member": "Cd", "HSE06": 0.31, "r²SCAN": 0.314, "TASK": 0.302, "LAK": 0.278}], "agreement": {"margin": 0.03, "all methods": {"on_each_member's_sign": {"agree": 3, "disagree": 0}, "on_each_pair's_order": {"agree": 2, "disagree": 0, "too_close_to_tell": 1}}, "r²SCAN against HSE06": {"on_each_member's_sign": {"agree": 3, "disagree": 0}, "on_each_pair's_order": {"agree": 2, "disagree": 0, "too_close_to_tell": 1}, "mean_difference": 0.007, "mean_absolute_difference_as_percent_of_the_mean_size": 2.0, "mean_absolute_difference_in_changes_between_members_as_percent_of_their_mean_size": 9.5}, "TASK against HSE06": {"on_each_member's_sign": {"agree": 3, "disagree": 0}, "on_each_pair's_order": {"agree": 3, "disagree": 0}, "mean_difference": -0.00367, "mean_absolute_difference_as_percent_of_the_mean_size": 1.1, "mean_absolute_difference_in_changes_between_members_as_percent_of_their_mean_size": 9.5}, "LAK against HSE06": {"on_each_member's_sign": {"agree": 3, "disagree": 0}, "on_each_pair's_order": {"agree": 3, "disagree": 0}, "mean_difference": -0.0307, "mean_absolute_difference_as_percent_of_the_mean_size": 8.8, "mean_absolute_difference_in_changes_between_members_as_percent_of_their_mean_size": 5.4}}}, {"quantity": "the lattice's mean linear strain over the dopants' density, in Å³", "methods_and_checks": [{"for": ["Be", "C", "Mg", "Ge", "Cd"], "about": "r²SCAN in VASP 6.6.1 (our patched build): the stress of an ordered supercell, relaxed at the undoped lattice, over the host's stiffness. Against measured lattices, for 17 dopants in Si, Ge, diamond, GaAs, GaSb and two oxides, the median error in the strain over the dopants' density was 0.25 Å³, or 9%, with every sign right, which passed our check. In those oxides, Nb's in SrTiO₃ was 1% too large, and Sn's in In₂O₃ 37% too small. It has no layered host."}, {"for": ["Si", "Sn"], "about": "r²SCAN in VASP 6.6.1 (our patched build): the stress of an ordered supercell, relaxed at the undoped lattice, over the host's stiffness. Against measured lattices, for 17 dopants in Si, Ge, diamond, GaAs, GaSb and two oxides, the median error in the strain over the dopants' density was 0.25 Å³, or 9%, with every sign right, which passed our check. In those oxides, Nb's in SrTiO₃ was 1% too large, and Sn's in In₂O₃ 37% too small. It has no layered host. "}], "members": [{"member": "Be", "r²SCAN": -7.96}, {"member": "C", "note": "It lowers its site's symmetry to the point group 3m. Another site or form lies close, and the other methods might prefer it. In r²SCAN, TASK and LAK it has a moment. In r²SCAN, TASK and LAK a band edge isn't well defined.", "r²SCAN": -8.45}, {"member": "Mg", "r²SCAN": -1.23}, {"member": "Si", "note": "In r²SCAN its effect on the Fermi level is uncertain.", "r²SCAN": -3.03}, {"member": "Ge", "note": "In r²SCAN, TASK and LAK its carriers are neither clearly free nor clearly bound. In r²SCAN, TASK and LAK a band edge isn't well defined.", "r²SCAN": -1.41}, {"member": "Cd", "r²SCAN": -0.48}, {"member": "Sn", "note": "In TASK and LAK its carriers are neither clearly free nor clearly bound. In HSE06 and r²SCAN its effect on the Fermi level is uncertain. In TASK and LAK a band edge isn't well defined.", "r²SCAN": 2.71}]}, {"quantity": "the scattering potential for holes, in eV Å³", "methods_and_checks": ["Plane-wave PAW calculations in VASP 6.6.1 (our patched build) of ordered supercells with the undoped lattice, on r²SCAN's structures (with rVV10 in a layered host), with no spin–orbit coupling. Our own script unfolds their bands onto the host's. The array folds host states near the valence edge onto each other, and the dopant's self-consistent potential mixes them. The scattering potential is the root-mean-square matrix element between those that first become nearly level, about 0.28 eV from the edge and 0.62 Å⁻¹ apart, times the cell's volume. Where a second band is nearly level at the same wavevector, the mean includes the element with it too, which may be zero by symmetry. In the Born approximation the rate of scattering between them goes as its square. It isn't a mobility, and says nothing of scattering between other states. It's left out where the dopant mixes them strongly with further levels. It hasn't been checked against measurements."], "members": [{"member": "Be", "HSE06": 5.0, "r²SCAN": 4.0, "TASK": 5.0, "LAK": 5.0}, {"member": "Mg", "HSE06": 7.0, "r²SCAN": 7.0, "TASK": 6.0, "LAK": 7.0}], "agreement": {"margin": 10.0, "all methods": {"on_each_member's_sign": {"agree": 0, "disagree": 0, "too_close_to_tell": 2}, "on_each_pair's_order": {"agree": 0, "disagree": 0, "too_close_to_tell": 1}}, "r²SCAN against HSE06": {"on_each_member's_sign": {"agree": 0, "disagree": 0, "too_close_to_tell": 2}, "on_each_pair's_order": {"agree": 0, "disagree": 0, "too_close_to_tell": 1}, "mean_difference": -0.5, "mean_absolute_difference_as_percent_of_the_mean_size": null, "mean_absolute_difference_in_changes_between_members_as_percent_of_their_mean_size": null}, "TASK against HSE06": {"on_each_member's_sign": {"agree": 0, "disagree": 0, "too_close_to_tell": 2}, "on_each_pair's_order": {"agree": 0, "disagree": 0, "too_close_to_tell": 1}, "mean_difference": -0.5, "mean_absolute_difference_as_percent_of_the_mean_size": null, "mean_absolute_difference_in_changes_between_members_as_percent_of_their_mean_size": null}, "LAK against HSE06": {"on_each_member's_sign": {"agree": 0, "disagree": 0, "too_close_to_tell": 2}, "on_each_pair's_order": {"agree": 0, "disagree": 0, "too_close_to_tell": 1}, "mean_difference": 0.0, "mean_absolute_difference_as_percent_of_the_mean_size": null, "mean_absolute_difference_in_changes_between_members_as_percent_of_their_mean_size": null}}}, {"quantity": "the Fermi level's depth into the conduction band, in eV", "methods_and_checks": ["Plane-wave PAW calculations in VASP 6.6.1 (our patched build) of ordered supercells with the undoped lattice, on r²SCAN's structures (with rVV10 in a layered host), with no spin–orbit coupling. Our own script unfolds their bands onto the host's. The rise of the absorption edge, or of the Fermi level over the valence edge, missed our check: for 10 donors in oxides and GaN, HSE06's was always above the measured one, by a median of 0.24 eV, or 82%, and the meta-GGAs' by 0.23 to 0.29 eV. It had the right order in 39 of the 41 pairs of one lab's samples that differ by over 0.05 eV. Between two shapes of cell, for 120 donors and acceptors in r²SCAN, the dopant's effect on the Fermi level differed by a median of 0.006 eV (2% of its depth), and for one in ten by over 0.04 eV (9%). Its effect on the mass differed by under 4% of the mass for nine in ten."], "members": [{"member": "Si", "note": "In r²SCAN its effect on the Fermi level is uncertain."}, {"member": "Sn", "note": "In TASK and LAK its carriers are neither clearly free nor clearly bound. In HSE06 and r²SCAN its effect on the Fermi level is uncertain. In TASK and LAK a band edge isn't well defined.", "HSE06": 1.125}]}, {"quantity": "the electrons' optical mass, in free electron masses", "methods_and_checks": ["Plane-wave PAW calculations in VASP 6.6.1 (our patched build) of ordered supercells with the undoped lattice, on r²SCAN's structures (with rVV10 in a layered host), with no spin–orbit coupling. Our own script unfolds their bands onto the host's. The masses missed our check against measured plasma energies: for 10 pairs of host and dopant, HSE06's median error was 32%, and the meta-GGAs' 19 to 34%. In HSE06, Mo in In₂O₃ got no mass, and counts as a miss. P in Ge was within 1%, Sn in In₂O₃ about 10% too light, C in GaAs 45% too heavy, and Nb in SrTiO₃ 65% too light. Two labs' masses for Al in ZnO themselves differ by a factor of 1.8. Between two shapes of cell, for 120 donors and acceptors in r²SCAN, the dopant's effect on the Fermi level differed by a median of 0.006 eV (2% of its depth), and for one in ten by over 0.04 eV (9%). Its effect on the mass differed by under 4% of the mass for nine in ten."], "members": [{"member": "Si", "note": "In r²SCAN its effect on the Fermi level is uncertain.", "r²SCAN": 0.258}, {"member": "Sn", "note": "In TASK and LAK its carriers are neither clearly free nor clearly bound. In HSE06 and r²SCAN its effect on the Fermi level is uncertain. In TASK and LAK a band edge isn't well defined.", "HSE06": 0.272, "r²SCAN": 0.277}]}, {"quantity": "the electrons' optical mass over that of the undoped host's rigid bands with as many, less one, in %", "methods_and_checks": ["Plane-wave PAW calculations in VASP 6.6.1 (our patched build) of ordered supercells with the undoped lattice, on r²SCAN's structures (with rVV10 in a layered host), with no spin–orbit coupling. Our own script unfolds their bands onto the host's. Between two shapes of cell, for 120 donors and acceptors in r²SCAN, the dopant's effect on the Fermi level differed by a median of 0.006 eV (2% of its depth), and for one in ten by over 0.04 eV (9%). Its effect on the mass differed by under 4% of the mass for nine in ten."], "members": [{"member": "Si", "note": "In r²SCAN its effect on the Fermi level is uncertain.", "r²SCAN": -6.0}, {"member": "Sn", "note": "In TASK and LAK its carriers are neither clearly free nor clearly bound. In HSE06 and r²SCAN its effect on the Fermi level is uncertain. In TASK and LAK a band edge isn't well defined.", "HSE06": 0.0, "r²SCAN": 1.0}]}, {"quantity": "the rise of the vertical absorption edge with electrons, at the undoped lattice, in eV", "methods_and_checks": ["Plane-wave PAW calculations in VASP 6.6.1 (our patched build) of ordered supercells with the undoped lattice, on r²SCAN's structures (with rVV10 in a layered host), with no spin–orbit coupling. Our own script unfolds their bands onto the host's. None of these functionals has the carriers' dynamical screening, which narrows a real doped crystal's gap, and only the hybrid has part of their exchange. The rise of the absorption edge, or of the Fermi level over the valence edge, missed our check: for 10 donors in oxides and GaN, HSE06's was always above the measured one, by a median of 0.24 eV, or 82%, and the meta-GGAs' by 0.23 to 0.29 eV. It had the right order in 39 of the 41 pairs of one lab's samples that differ by over 0.05 eV."], "members": [{"member": "Si", "note": "In r²SCAN its effect on the Fermi level is uncertain."}, {"member": "Sn", "note": "In TASK and LAK its carriers are neither clearly free nor clearly bound. In HSE06 and r²SCAN its effect on the Fermi level is uncertain. In TASK and LAK a band edge isn't well defined.", "HSE06": 1.022}]}]}